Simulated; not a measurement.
{"property": "formation energy and charge levels of a defect in a 2D semiconductor or insulator", "host": "monolayer WSe₂ (2H) under 2% biaxial tension", "formula": "WSe2", "defect": "an adatom of O", "symbol": "O_ad", "series": ["Adatoms on monolayer WSe₂ under 2% biaxial tension, with what is put in changing", "O_ad in monolayer WSe₂, with the biaxial strain changing"], "method": "Plane-wave PAW DFT in our DFT code, on a free-standing monolayer that repeats only in its plane, with no symmetry and no vibrations. r²SCAN+rVV10 made 92 rough relaxations in a cell of 48 sites at one k-point, from different sites, remade bonds, random moves and net spins, and from the lowest neutral shapes among 120 relaxations in the learned potential PET-MAD and in another. r²SCAN+rVV10 relaxed the lowest few at each charge in the main cell of 108 sites at Γ, and HSE06, which has no dispersion here, relaxed the lowest few of those, and each charge's shape at the next. r²SCAN+rVV10 also tried HSE06's lowest. rev-vdW-DF2 relaxed only r²SCAN+rVV10's lowest, or failing that HSE06's. Each of these three functionals has its own lattice, which is strained and held. Forces were brought under 0.025 eV/Å. The charges from −2 to +2 were tried. The screened hybrid is a single point on HSE06's structure. It is r²SCAN with a share of exact exchange that follows the sheet's calculated screening, from 6% at short range to 100% at long range. Spin–orbit coupling is only in the values that name it, which are single points with any moment along the normal. Each listed charge's lowest state in the main cell was tested by our DFT code's search for lower electronic states. A charged cell is corrected to a lone defect by our own form of the dielectric-slab correction (after Komsa and others, Phys. Rev. X 4, 031044), with r²SCAN+rVV10's static polarisabilities and the far atoms' potentials.", "lab_check_and_known_error": "This kind missed its lab check for levels, sites and ionisation energies, and passed it for the type of doping. The levels were measured by tunnelling in Mo and W dichalcogenides on substrates, while these sheets are free, and are themselves uncertain by 0.1 to 0.35 eV. With spin–orbit shifts added, HSE06's one-electron levels missed 21 measured depths by 0.30 eV on average (14% of the gap, against a mark of 10%), mostly by being shallower, and ordered 87% of clearly different pairs rightly. Its charge transition levels missed 12 by 0.29 eV (15%), the screened hybrid's by 0.27 (14%), and both ordered only 55% rightly. HSE06 had the measured type of doping in 24 of 26 cases, and the site, shape or spin in 10 of 14, some of them measured on thicker crystals, and two hosts' ionisation energies missed by 3% on average. Before doubtful measurements were set aside those were 25 of 29, 10 of 15 and, for three hosts, 6%. No formation energy was checked against a measurement. In r²SCAN+rVV10, and mostly in Mo and W dichalcogenides, a cell about twice as large moved formation energies and levels by 0.02 eV on average (under 1% of the mean energy or gap), though a shallow carrier's can move by 0.2. In that functional VASP repeated 49 formation energies to 0.02 eV on average (0.7% of their mean size), and 99 levels to under 0.01 eV (0.3% of the gap). In 59 cases from across this kind, a search with three times the starts found an HSE06 state that was over 0.1 eV lower (4% of a typical gap) at 10 of 195 charges, by up to 0.85 eV, though at none in a Mo or W dichalcogenide.", "definitions": "A defect counts as named while its guests stay near their sites and no other atom leaves its own by most of a bond. Other defects of the same atoms, such as swaps, weren't searched in full. Charge transition levels are thermodynamic, between the lowest shapes and spins found at each charge, and include the weakly screened energy of charging a sheet in vacuum. Of the band gaps, only the screened hybrid's and G₀W₀'s have that energy too, so a level just beyond another method's edge (a negative depth) can be inside a free sheet's gap. The screened hybrid's depths can be a few tenths of an eV too large, as its gap is mostly wider than G₀W₀'s and lacks spin–orbit coupling. A substrate or a dielectric would narrow the gap, and make donors and acceptors shallower. A carrier spreads over the cell if its mean weight on the outer half of the atoms is over 60% of that on all. A charge that is only such a carrier isn't counted, and a method that doesn't hold a charge has no value for its levels. A defect that is positive at mid-gap acts as a donor, and one that is negative as an acceptor, while a neutral one may still be a deep trap. There two charges are given where a level lies within 0.1 eV, and a neutral defect's spread carrier counts as given up. The screening length is 2π times the in-plane polarisability. One-electron levels are Kohn–Sham eigenvalues above that method's valence band, aligned by the far atoms with no charge correction. They're among the ten bands on either side of the last filled one, less those that spread over the cell. Without spin or spin–orbit coupling each holds two electrons. HSE06's solid reservoirs have r²SCAN+rVV10's cells, which are scaled to its own minimum unless they hold layers, chains or molecules. In a limit that is rich in one of the host's elements, the monolayer sets the other's, and no further compound is considered. A method in which the monolayer is unstable against its elements has no such limits. Heights count from the bent sheet, and nearest atoms are in Å from the defect's middle, with z along the normal. Moments are Hirshfeld's. A small v is a vacancy.", "notes": ["In HSE06 and r²SCAN+rVV10 neutral O_ad is metastable, since the same atoms are lower as another defect, which is described at the end. No barrier between them was calculated, and no other neutral value is of that form.", "At the charge +2, HSE06 didn't hold a further hole at the defect, though a run held it with the same atoms as another defect.", "In HSE06 the level to the charge +1 lies well inside the valence band, and isn't listed.", "In HSE06 the level to the charge -1 lies well inside the conduction band, and isn't listed.", "In HSE06 the level to the charge -2 lies well inside the conduction band, and isn't listed."], "host_values": {"lattice_constants_Å": {"HSE06": [3.353], "r²SCAN+rVV10": [3.365], "rev-vdW-DF2": [3.37]}, "bonds_in_HSE06_Å": {"W–Se": [2.54]}, "band_gap_eV": {"HSE06": 1.79, "screened hybrid": 2.29, "r²SCAN+rVV10": 1.46, "rev-vdW-DF2": 1.37, "r²SCAN+rVV10 with spin–orbit coupling": 1.17}, "valence_band_from_the_vacuum_eV": {"HSE06": -5.56, "screened hybrid": -5.84, "r²SCAN+rVV10": -5.44, "rev-vdW-DF2": -5.41, "r²SCAN+rVV10 with spin–orbit coupling": -5.17}, "static_screening_length_in_r²SCAN+rVV10_Å": 45.5, "formation_energy_eV_per_formula_unit": {"HSE06": -1.91, "r²SCAN+rVV10": -1.59, "rev-vdW-DF2": -1.45}}, "formation_energy_when_neutral_eV": {"caution": "Some of these results are doubtful; see the notes after them.", "from O₂ gas": {"HSE06": 0.62, "r²SCAN+rVV10": 0.39, "rev-vdW-DF2": 0.32}, "notes_on_the_results": {"caution": ["At the charge 0 the same atoms were 0.8 eV lower as another defect, in HSE06, which isn't counted."]}}, "energy_released_as_the_free_neutral_atom_joins_the_sheet_eV": {"HSE06": 2.1, "r²SCAN+rVV10": 2.44, "rev-vdW-DF2": 2.77}, "charge_with_the_Fermi_level_at_mid_gap": {"HSE06": "0", "screened hybrid": "0", "r²SCAN+rVV10": "0", "rev-vdW-DF2": "0"}, "charges_stable_within_the_gap": {"HSE06": [0], "screened hybrid": [0]}, "charge_transition_levels": [], "agreement_of_the_methods": "HSE06, r²SCAN+rVV10 and rev-vdW-DF2 agree on the sign of the formation energy from the elements, and span 0.30 eV, or 48% of the largest. HSE06, screened hybrid, r²SCAN+rVV10 and rev-vdW-DF2 agree on its charge at mid-gap.", "states": [{"charge": 0, "method": "HSE06", "net_spin_μB": 0, "structure": "One O lies 1.50 Å beyond the sheet's outer plane of atoms, in line with a site of Se along the normal, with 1 Se at 1.64 Å.", "Bader_charges_e": ["O -1.00"], "one_electron_levels_in_the_gap_eV": {"HSE06": [], "r²SCAN+rVV10 with spin–orbit coupling": []}, "nearest_atoms": ["O 0.00 0.00 3.12", "Se 0.00 0.00 1.48", "Se -1.68 -2.91 1.64", "Se -3.36 0.00 1.64", "Se -1.68 2.91 1.64", "Se 1.68 -2.91 1.64", "Se 1.68 2.91 1.64", "Se 3.36 0.00 1.64", "W -1.74 1.00 -0.02", "W 0.00 -2.01 -0.02", "W 1.74 1.00 -0.02"], "next_states_found": [{"higher_by_eV": {"HSE06": 0.4}, "net_spin_μB": 0, "structure": "One O lies 0.27 Å beyond the sheet's outer plane of atoms, with 1 Se at 1.73 Å and 1 W at 2.05 Å. Of the host's atoms, these have drawn apart: Se–W from 2.54 to 3.23 Å."}]}], "lowest_neutral_shapes_of_the_search": [{"method": "r²SCAN+rVV10, roughly, in the small cell", "above_the_lowest_eV": 0.0, "net_spin_μB": 0, "structure": "One O lies 1.51 Å beyond the sheet's outer plane of atoms, in line with a site of Se along the normal, with 1 Se at 1.65 Å."}, {"method": "r²SCAN+rVV10, roughly, in the small cell", "above_the_lowest_eV": 0.32, "net_spin_μB": 0, "structure": "One O lies 0.26 Å beyond the sheet's outer plane of atoms, with 1 Se at 1.74 Å and 1 W at 2.05 Å. Of the host's atoms, these have drawn apart: Se–W from 2.54 to 3.25 Å."}], "the_same_neutral_atoms_as_another_defect": {"lower_by_eV": {"HSE06": 0.79, "r²SCAN+rVV10": 1.08}, "method": "HSE06", "net_spin_μB": 0, "structure": "One O lies in the sheet's middle plane, in a hollow, with 3 W at 2.00 Å."}, "run_times": ["r²SCAN+rVV10 single point in our DFT code (48 atoms): 22 s on 4 vCPUs (AMD EPYC).", "r²SCAN+rVV10 rough relaxations of the search, up to eight in turn, in our DFT code, 16 runs (49 atoms): 217 to 2,008 s each on 4 vCPUs (AMD EPYC, Intel Xeon).", "relaxations with a learned potential, and not DFT (49 atoms): 7 s on one shared H100.", "relaxations with the learned potential PET-MAD, and not DFT (49 atoms): 66 s on 16 vCPUs (Intel Xeon).", "r²SCAN+rVV10 single point in our DFT code, 6 runs (108 to 109 atoms): 76 to 467 s each on 16 vCPUs (AMD EPYC, Intel Xeon).", "r²SCAN+rVV10 relaxation in our DFT code, 13 runs (109 atoms): 86 to 587 s each on 16 vCPUs (AMD EPYC, AMD EPYC 9755, Intel Xeon).", "HSE06 single point in our DFT code (108 atoms): 506 s on 16 vCPUs (AMD EPYC 9755).", "HSE06 relaxation in our DFT code, 4 runs (109 atoms): 406 to 1,708 s each on 16 vCPUs (AMD EPYC 9755, Intel Xeon, Intel Xeon 6975P-C).", "HSE06 relaxation in our DFT code, 10 runs (109 atoms): 15 to 56 s each on one H100.", "r²SCAN+rVV10 search for a lower electronic state in our DFT code, 6 runs (109 atoms): 481 to 1,045 s each on 16 vCPUs (AMD EPYC, Intel Xeon).", "HSE06 search for a lower electronic state in our DFT code, 6 runs (109 atoms): 63 to 185 s each on one H100.", "screened hybrid single point in our DFT code (108 atoms): 36 s on one H100.", "screened hybrid single point with a search for a lower electronic state in our DFT code, 4 runs (109 atoms): 61 to 179 s each on one H100.", "rev-vdW-DF2 single point in our DFT code (108 atoms): 247 s on 16 vCPUs (Intel Xeon).", "rev-vdW-DF2 relaxation with a search for a lower electronic state in our DFT code, 4 runs (109 atoms): 148 to 961 s each on 16 vCPUs (AMD EPYC, Intel Xeon).", "r²SCAN+rVV10 spin–orbit single point in our DFT code (108 atoms): 15 s on one H100.", "r²SCAN+rVV10 spin–orbit single point with a search for a lower electronic state in our DFT code, 4 runs (109 atoms): 29 to 70 s each on one H100."]}